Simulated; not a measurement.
{"formula": "Rb3BiSc2Se6", "space_group": "C2/m", "property": "orbital make-up of the electronic states", "method": {"name": "r²SCAN+rVV10, with Löwdin's projections of the states", "program": "our DFT code", "known_error": "In our tests on 61 crystals, our DFT code and VASP agreed within 0.05 eV on a centre and 1 point on a share nine times in ten, but another choice of orbitals often changes a share by 10 to 60% of itself, and typically moves a centre by 0.1 eV, or by 0.3 for an early metal's d and 0.7 for a metal's p."}, "notes": ["Our DFT code projects the states on free atoms' orbitals, made orthogonal by Löwdin's method, and our own script averages over energy, so counts and shares are approximate.", "A shell's centre is the mean energy of the middle 80% of its filled states, over all its element's atoms, and its marks are the means around their 10% and 90% points. Its count includes its share of the bonds, so a formally empty shell has one too.", "Energies are from the valence-band top, and states are counted down to −17 eV. A shell may have gaps between its marks, so its centre is a mean and needn't be a level. Weight in a distant band can pull a mark far out, and the centre too.", "The shares of the highest filled and the lowest empty state are means over any states that are degenerate with them. Those within 0.3 eV can differ, since a flatter band nearby can outweigh that state.", "The rest of the states lies in shells that aren't named, such as most elements' outer s, or in no orbital, as between the atoms. Most metals' empty p shells aren't projected on, so their neighbours' counts and shares take in part of that weight.", "The d shell of Sc is wide enough to take in part of the neighbours' states, so its weight in the filled states can be too high.", "These states are calculated without spin–orbit coupling, which would split Bi 6p, Rb 4p and Se 4p.", "The remaining notes are on the crystal's structure and ground state.", "Without spin–orbit coupling, the gap in r²SCAN+rVV10 of a compound of Pb, Bi or Po can be far wider than the real one, as it is in PbTe and Bi₂Te₃.", "With spin–orbit coupling a gap in r²SCAN+rVV10 is usually too narrow, so it needn't be nearer the real one than the gap without."], "values": {"filled_shells": {"Rb 4p": {"electrons_per_atom": 6.0, "centre_eV": -10.8, "lower_mark_eV": -11.3, "upper_mark_eV": -10.6}, "Bi 6s": {"electrons_per_atom": 2.0, "centre_eV": -9.81, "lower_mark_eV": -13.0, "upper_mark_eV": -3.0}, "Bi 6p": {"electrons_per_atom": 2.2, "centre_eV": null, "lower_mark_eV": null, "upper_mark_eV": -1.9}, "Sc 3d": {"electrons_per_atom": 1.6, "centre_eV": null, "lower_mark_eV": null, "upper_mark_eV": -0.8}, "Se 4p": {"electrons_per_atom": 4.9, "centre_eV": -1.72, "lower_mark_eV": -3.3, "upper_mark_eV": -0.5}}, "shares_within_0.3_eV_of_the_valence_band_top_percent": {"Se 4p": 83, "Bi 6s": 8, "Sc 3d": 6, "the rest": 3}, "shares_within_0.3_eV_of_the_conduction_band_bottom_percent": {"Sc 3d": 81, "Se 4p": 6, "Bi 6p": 2, "the rest": 11}, "shares_of_the_highest_filled_state_percent": {"Se 4p": 84, "Bi 6s": 8, "Sc 3d": 5, "the rest": 2}, "shares_of_the_lowest_empty_state_percent": {"Sc 3d": 70, "Se 4p": 6, "the rest": 23}}, "structure": {"cell": {"a": 7.117, "b": 12.319, "c": 8.191, "beta": 106.84}, "sites": [["Rb", "2a", 0, 0, 0], ["Rb", "4g", 0, 0.3394, 0], ["Bi", "2d", 0, 0.5, 0.5], ["Sc", "4h", 0, 0.1673, 0.5], ["Se", "4i", 0.211, 0, 0.6906], ["Se", "8j", 0.2407, 0.3238, 0.6931]], "relaxed_in": "r²SCAN+rVV10", "starting_structure": "a calculated one from the Alexandria database"}, "ground_state": {"method": "r²SCAN+rVV10", "program": "our DFT code", "energy_above_hull_meV_per_atom": 5, "magnetic_order": "none"}, "notes_on_the_results": {"notes": ["Part of Bi 6p lies far down, among the s bands, which pull its lower mark down to −10.7 eV, and can pull its centre too, which comes out at −3.74 eV, so neither is given as a value.", "Part of Sc 3d lies far down, among the s bands, which pull its lower mark down to −7.8 eV, and can pull its centre too, which comes out at −1.94 eV, so neither is given as a value.", "The highest energy at which Rb 4p holds most of the states is −10.37 eV, and the next band begins 0.70 eV above that."]}, "run_times": {"this_property": ["Our DFT code, r²SCAN+rVV10 single point with density of states (12 atoms, 100 k-points, 700-point k-mesh for the density of states): 58 s on 16 vCPUs (Intel Xeon)."]}}